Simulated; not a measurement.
{"formula": "Sr3MnTi2O9", "space_group": "P-3m1", "property": "Raman spectrum", "method": {"name": "harmonic modes at Γ, from force constants by displacements in r²SCAN+U, and Raman tensors by perturbation theory in PBEsol, with Placzek's formula for a powder's areas at 532 nm and 300 K, off resonance", "program": "The DFT code, with our own scripts for the modes, their symmetries and their areas", "known_error": "In our tests on 11 magnets with a gap, ten of them with a U, half of 62 measured Raman lines were met within 1.2%, and nine in ten within 3.8%."}, "notes": ["Strongest means of largest area. Widths aren't calculated, and a narrow line may stand taller.", "At third order the DFT code takes a magnet only in a GGA without a U, whose gap is usually far too narrow, and the response may then be several times too large. So the lines' areas, the permittivity and any longitudinal frequency are unsettled, and nothing that rests on them counts as a value.", "Only a few kinds of bond are examined in naming a mode's motion, so it may also stretch others.", "The magnetic order has less symmetry than the atoms, and the modes are averaged over its domains, so any splitting that it causes is left out.", "Scattering by magnons is left out.", "The remaining notes are on the crystal's structure and ground state.", "In our tests on oxides, the gap in r²SCAN with a U missed measured ones by 0.5 eV on average, and was about as often too wide as too narrow.", "r²SCAN+U can choose the wrong magnetic order, or give one to a crystal that really has none."], "caution": "Some of these results are doubtful; see the notes after them.", "structure": {"cell": {"a": 5.473, "c": 6.705}, "sites": [["Sr", "1a", 0, 0, 0], ["Sr", "2d", "1/3", "2/3", 0.3359], ["Mn", "1b", 0, 0, 0.5], ["Ti", "2d", "1/3", "2/3", 0.8301], ["O", "3e", 0.5, 0, 0], ["O", "6i", 0.1639, 0.8361, 0.6634]], "relaxed_in": "r²SCAN+U (U = 1.7 eV on Mn and 1.4 eV on Ti)", "starting_structure": "a calculated one from the Alexandria database"}, "values": {"lines_allowed_by_symmetry": 9, "strongest_line_cm-1": null, "strongest_line_percent_of_area": null, "strongest_line_efficiency_1e-9_per_cm_per_sr": null, "total_efficiency_1e-9_per_cm_per_sr": null, "lines": [{"frequency_cm-1": 127, "symmetry": "A1g", "area_percent_of_strongest": null, "kinetic_energy_and_motion": "Sr 95%"}, {"frequency_cm-1": 129, "symmetry": "Eg", "area_percent_of_strongest": null, "kinetic_energy_and_motion": "Sr 91%"}, {"frequency_cm-1": 160, "symmetry": "Eg", "area_percent_of_strongest": null, "kinetic_energy_and_motion": "O 90%"}, {"frequency_cm-1": 372, "symmetry": "A1g", "area_percent_of_strongest": null, "kinetic_energy_and_motion": "Ti 61%, O 36%"}, {"frequency_cm-1": 375, "symmetry": "Eg", "area_percent_of_strongest": null, "kinetic_energy_and_motion": "Ti 76%, O 23%"}, {"frequency_cm-1": 423, "symmetry": "Eg", "area_percent_of_strongest": null, "kinetic_energy_and_motion": "O 82%, Ti 17%"}, {"frequency_cm-1": 477, "symmetry": "A1g", "area_percent_of_strongest": null, "kinetic_energy_and_motion": "O 68%, Ti 30%"}, {"frequency_cm-1": 547, "symmetry": "Eg", "area_percent_of_strongest": null, "kinetic_energy_and_motion": "O 100%; stretches Mn–O and Ti–O"}, {"frequency_cm-1": 796, "symmetry": "A1g", "area_percent_of_strongest": null, "kinetic_energy_and_motion": "O 95%; stretches Ti–O and Mn–O"}], "optical_modes_by_where_symmetry_allows_them": {"Raman": "4A1g + 5Eg", "infrared": "7A2u + 9Eu", "neither Raman nor infrared": "2A1u + A2g"}, "mean_electronic_permittivity_in_PBEsol": null}, "ground_state": {"method": "r²SCAN+U", "program": "dft", "energy_above_hull_meV_per_atom": 0, "magnetic_order": "antiferromagnetic"}, "notes_on_the_results": {"notes": ["By the unsettled areas, the line of largest area, at 423 cm⁻¹ and of symmetry Eg, has an efficiency of 39.6 × 10⁻⁹ per cm and steradian, and 34% of the area of all the lines. Together, they have 115 × 10⁻⁹ per cm and steradian.", "For the three strongest lines by the unsettled areas, the sites with at least 15% of the kinetic energy are: O2 (82%) and Ti (17%) in the Eg line at 423 cm⁻¹; Ti (61%) and O2 (36%) in the A1g line at 372 cm⁻¹; O2 (68%) and Ti (30%) in the A1g line at 477 cm⁻¹. An element's sites are numbered in the structure's order.", "With a least direct gap of only 1.58 eV in PBEsol, the Raman strengths are rough, and in our test a gap of 1.2 eV gave ZnO the wrong strongest line. They grow fast as a gap narrows, so any error in the gap shows in them, and a laser of 2.33 eV that is near the real gap, or above it, gives other strengths, by resonance.", "A separate calculation of its harmonic spectrum, by frozen waves, found no imaginary mode at its own wavevectors.", "The remaining notes are on the crystal's structure and ground state.", "A non-collinear magnetic order, of which none was calculated, is likely to be lower."]}, "run_times": {"this_property": ["r²SCAN+U finite-difference Γ-point phonons with their ground state (30 atoms, 48 k-points, spin-polarised): 8.2 min on 16 vCPUs (AMD EPYC).", "PBEsol single point (30 atoms, 32 k-points, spin-polarised): 30 s on 4 vCPUs (Intel Xeon).", "PBEsol single point (30 atoms, 120 k-points, spin-polarised): 25 s on 16 vCPUs (Intel Xeon).", "PBEsol DFPT Raman tensors and χ⁽²⁾ with their ground state (30 atoms, 60 k-points, 288-point k-mesh for the field's response in a reduced basis, spin-polarised): 1.9 h on 32 vCPUs (Intel Xeon).", "PBEsol single point with band energies, 2 runs (30 atoms, 120 k-points, spin-polarised): 38 s (bands at 75 k-points) and 38 s (bands at 26 k-points) on 16 vCPUs (Intel Xeon).", "Together these used 65 vCPU-hours."]}}